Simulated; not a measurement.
{"formula": "FrAm(PO4)2", "space_group": "C2/m", "property": "relaxed structure and formation energy", "method": {"name": "r²SCAN", "program": "dft", "known_error": "On compounds of Pa to Cm in our tests, with or without rVV10, it missed over 50 measured formation enthalpies by 0.07 to 0.08 eV per atom and 147 volumes by 2.2% on average."}, "notes": ["DFT took every step of the relaxation. No distortion of lower symmetry was looked for, except any that an order of spins or orbitals brings, so the crystal may be unstable against one.", "The values with spin–orbit coupling rest on a further run, with no atom moved and the spins started along c. All the others leave it out. With Pa to Cm we haven't tested the coupling's effect on the formation energy against measurement, and it can differ much between functionals and between programs.", "The hull is built from a list of measured and predicted phases of these elements, in the same method. Most of those were relaxed by a learned potential and then loosely by DFT, which in a few left the potential's cell as it was.", "The density takes Am's mass number as 243.", "A label such as O1 counts that element's sites, in the structure's order.", "Nearly all the compounds of Am and Fr from which the hull is built are copies of like elements' compounds, so a missing competing phase is likelier than usual.", "A partly filled 5f shell has several states in r²SCAN, and a calculation can end in one that is up to 0.1 eV per atom above the lowest, with another gap and another ranking of the magnetic orders. An order of the 5f electrons can distort a crystal far more here than it really does: in our tests it strained a cubic one by 3.5%. In our tests against measurement, r²SCAN bound trivalent americium too weakly, by about 0.8 eV for each Am atom, and tetravalent by 0.4. So it can make americium divalent where it really isn't.", "The moments on americium are the spins alone, without the orbital moment. In trivalent americium, the usual kind, the orbital moment cancels the spin, so americium may really have no moment.", "Francium and americium have no stable isotopes, so this crystal is radioactive.", "r²SCAN can choose the wrong magnetic order, or give one to a crystal that really has none."], "caution": "Some of these results are doubtful; see the notes after them.", "values": {"formation_energy_eV_per_atom": -2.442, "energy_above_hull_meV_per_atom": 65, "band_gap_eV": 0.36, "gap_is_direct": false, "least_direct_gap_eV": 0.48, "density_g_per_cm3": 5.01, "volume_Å3_per_atom": 18.12, "magnetic_order": "ferromagnetic", "kind_of_order_is_decided_in_this_method": false, "net_moment_μB_per_formula_unit": 4.0, "formation_energy_with_spin_orbit_eV_per_atom": -2.486, "band_gap_with_spin_orbit_eV": 0.3, "dimensions_of_bonding": 3, "is_polar": false, "nearest_neighbours_Å": {"P–O": 1.49, "Am–O": 2.13, "Fr–O": 3.25}, "neighbours": {"Fr": "10 O (2 at 3.25, 4 at 3.37 and 4 at 3.45 Å)", "Am": "6 O (2 at 2.13 and 4 at 2.16 Å) [AmO₆ octahedron]", "P": "4 O (1 at 1.49 and 3 at 1.56 Å)", "O1": "1 P at 1.56 Å and 1 Am at 2.13 Å", "O2": "1 P at 1.49 Å and 3 Fr (1 at 3.25 and 2 at 3.45 Å)", "O3": "1 P at 1.56 Å, 1 Am at 2.16 Å and 1 Fr at 3.37 Å"}, "lowest_mixture_of_other_formulas": [{"formula": "AmPO4", "space_group": "P2_1/c", "share_of_atoms": 0.5, "formation_energy_eV_per_atom": -2.998, "structure_is_by_analogy": true}, {"formula": "FrPO3", "space_group": "P2_1/c", "share_of_atoms": 0.417, "formation_energy_eV_per_atom": -2.415, "structure_is_by_analogy": true}, {"formula": "O2", "space_group": "C2/m", "share_of_atoms": 0.083, "formation_energy_eV_per_atom": -0.028, "structure_is_from": "the Materials Project"}], "energy_above_that_mixture_meV_per_atom": 65}, "structure": {"cell": {"a": 8.693, "b": 5.562, "c": 9.039, "beta": 95.78}, "sites": [["Fr", "2a", 0, 0, 0], ["Am", "2c", 0, 0, 0.5], ["P", "4i", 0.3727, 0, 0.6889], ["O", "4i", 0.2442, 0, 0.5553], ["O", "4i", 0.3173, 0, 0.8392], ["O", "8j", 0.0261, 0.2735, 0.3343]], "relaxed_in": "r²SCAN", "before_relaxation": {"source": "a guess, made by putting other elements into another crystal's structure, with its cell estimated from like compounds, by learned potentials and a fit to DFT's volumes", "space_group": "P-3m1", "cell": {"a": 5.592, "c": 8.843}, "sites": [["Fr", "1a", 0, 0, 0], ["Am", "1b", 0, 0, 0.5], ["P", "2d", "1/3", "2/3", 0.2841], ["O", "2d", "1/3", "2/3", 0.1139], ["O", "6i", 0.1821, 0.8179, 0.3546]]}}, "notes_on_the_results": {"notes": ["The crystal's relaxation began in space group P-3m1 with 12 atoms in the primitive cell, and didn't keep that symmetry.", "Through its 6 O, Am shares corners with 6 P. Through its 4 O, P shares corners with 3 Am. That count leaves out Fr.", "The formation energy is relative to bcc Fr (a calculated form, as the solid has never been made), distorted double hcp Am (antiferromagnetic in r²SCAN, unlike the real metal), black P (measured enthalpies usually start from red P or else from white P, which lies higher) and O₂ molecules.", "Another structure of this formula, one built by analogy with a form of CsUP₂O₈, in space group P2_1/m, lies 5 meV per atom above the crystal, which counts as a tie, and its volume is about 10% smaller.", "The magnetic order is undecided, since an order that lay near or below parallel spins in rougher runs has no final run on this structure.", "The band gap is indirect, from Γ to a point near k = (0.01, 0.35, 0.02). Both edges of the gap belong to the majority spin. The least direct gap within one spin lies at the zone-boundary point k = (1, 0, −0.5). r²SCAN puts the filled 5f levels of americium too high and the empty ones too low, so the real gap may be much wider than r²SCAN's, as it was by 1.5 to 2 eV in our tests of three dioxides. Here k is in the reciprocal axes of the conventional cell.", "Spin–orbit coupling changes the gap by at most a third, and on average narrows the direct gaps by under a third of the least one, so the bands are taken not to be inverted by it."]}, "run_times": {"relaxation_and_ground_state": ["r²SCAN single point, 6 runs (12 atoms, spin-polarised): from 40 s (108 k-points, light settings) to 98 s (196 k-points, light settings) on 4 vCPUs (Intel Xeon), summing to 5.8 min.", "r²SCAN single point, 22 runs (spin-polarised): from 15 s (24 atoms, 98 k-points, light settings) to 3.6 min (48 atoms, 48 k-points, light settings) on 16 vCPUs, summing to 26 min.", "r²SCAN relaxation, 7 runs (spin-polarised): from 78 s (24 atoms, 48 k-points, 2 steps) to 53 min (48 atoms, 24 k-points, 33 steps) on 16 vCPUs (Intel Xeon), summing to 91 min.", "r²SCAN single point with band energies, 3 runs (12 atoms, 196 k-points, spin-polarised): from 36 s (bands at 15 k-points) to 64 s (bands at 166 k-points) on 16 vCPUs (Intel Xeon), summing to 2.6 min.", "r²SCAN single point with band energies (12 atoms, 64 k-points, bands at 16 k-points, spin-polarised): 2.9 min on 4 vCPUs (Intel Xeon).", "r²SCAN+SOC single point with band energies, 2 runs (12 atoms, 64 k-points): 1.9 min (bands at 16 k-points) and 11 min (with a search for the band edges over many further k-points) on 16 vCPUs (Intel Xeon).", "Together these used 36 vCPU-hours."]}}